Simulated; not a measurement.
{"formula": "ScBe3As3", "space_group": "R-3", "property": "band gap", "method": {"name": "HSE06, without phonons or spin–orbit coupling, but for the values that name the coupling", "program": "dft", "known_error": "In our tests on 27 semiconductors to which it gave under 1 eV, HSE06 missed the measured gap by 0.2 eV on average."}, "notes": ["The change that spin–orbit coupling makes to the gap is from HSE06 made self-consistent with it.", "In our tests on 16 gaps under 4 eV, HSE06 with the coupling was 0.2 eV narrower than measured on average, and it can be 1 eV narrower in an ionic crystal.", "Coordinates of k are in the reciprocal axes of the conventional cell."], "structure": {"cell": {"a": 6.52, "c": 18.899}, "sites": [["Sc", "6c", 0, 0, 0.1662], ["Be", "18f", -0.0005, 0.3295, 0.9571], ["As", "18f", 0.0016, 0.3319, 0.4133]], "relaxed_in": "r²SCAN", "starting_structure": "a calculated one from the Alexandria database"}, "values": {"band_gap_eV": 0.5, "gap_type": "indirect", "valence_top_at": "Γ", "conduction_bottom_at": "zone-boundary point k = (0.5, 0, 0.5)", "least_direct_gap_eV": 1.18, "least_direct_gap_at": "Γ", "band_gap_with_spin_orbit_eV": 0.38, "least_direct_gap_with_spin_orbit_eV": 1.06}, "ground_state": {"method": "r²SCAN", "program": "dft", "energy_above_hull_meV_per_atom": 0, "band_gap_eV": 0.2, "magnetic_order": "none"}, "run_times": {"this_property": ["HSE06 single point (14 atoms, 4×4×4 k-mesh): 46 s on 16 vCPUs (Intel Xeon).", "r²SCAN+SOC single point with band energies (14 atoms, 4×4×4 k-mesh, with a search for the band edges over many further k-points): 6 s on 16 vCPUs (AMD EPYC).", "HSE06 single point with band energies (14 atoms, 50 k-points, bands at 2 k-points): 32 s on 16 vCPUs (Intel Xeon).", "HSE06+SOC single point with band energies (14 atoms, 50 k-points, bands at 1 k-point): 73 s on 32 vCPUs (AMD EPYC).", "Together these used 61 vCPU-minutes."]}}